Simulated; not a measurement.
{"formula": "TiVO4", "space_group": "C222_1", "property": "effective masses", "method": {"name": "r²SCAN+U without spin–orbit coupling or phonons, as the bare bands' conductivity masses, averaged over each edge's carriers at 300 K", "program": "The DFT code and BoltzTraP2 26.3.1", "known_error": "We have no test on magnets, whose masses depend strongly on the functional and the U."}, "notes": ["A carrier's mass is the harmonic mean over directions.", "The distance to the next band is the least at one k-point, among the states within 0.1 eV of the edge.", "A density-of-states mass is that of one band with both spins which would hold as many carriers.", "The moments are held in their order, which a real crystal may have lost at 300 K. Another order, even of nearly the same energy, can halve or double a heavy mass.", "These masses can depend strongly on the U, and with the same U two codes differed by a quarter in one of our tests. Real carriers in such a crystal may hop as small polarons, which are left out.", "The remaining notes are on the crystal's structure and ground state.", "r²SCAN+U can choose the wrong magnetic order, or give one to a crystal that really has none.", "A U can give moments to a compound with one d electron that really has none, as it does the metal SrVO₃, and VO₂, whose ions really pair."], "caution": "Some of these results are doubtful; see the notes after them.", "values": {"electron_mass_mₑ": 0.65, "electron_masses_by_direction_mₑ": {"along c": 0.41, "along a": 0.46, "along b": 35}, "electron_density_of_states_mass_mₑ": 1.1, "effective_density_of_conduction_states_at_300_K_per_cm3": 2.8e+19, "conduction_bottom_at": "Γ", "distance_to_the_next_conduction_band_of_its_spin_eV": 1.29, "distance_to_the_conduction_bottom_of_the_other_spin_eV": 0.83, "hole_mass_mₑ": 1.3, "hole_masses_by_direction_mₑ": {"along c": 0.78, "along a": 1.4, "along b": 4.1}, "hole_density_of_states_mass_mₑ": 0.97, "effective_density_of_valence_states_at_300_K_per_cm3": 2.4e+19, "valence_top_at": "Γ", "distance_to_the_next_valence_band_of_its_spin_eV": 0.07, "distance_to_the_valence_top_of_the_other_spin_eV": 1.51}, "structure": {"cell": {"a": 5.295, "b": 9.607, "c": 5.304}, "sites": [["Ti", "4a", 0.2399, 0, 0], ["V", "4b", 0, 0.2549, 0.25], ["O", "4b", 0, 0.0372, 0.25], ["O", "4b", 0, 0.4493, 0.25], ["O", "8c", 0.2451, 0.2098, 0.0144]], "relaxed_in": "r²SCAN+U (U = 1.4 eV on Ti and 1 eV on V)", "starting_structure": "a calculated one from the Materials Project"}, "ground_state": {"method": "r²SCAN+U", "program": "dft", "energy_above_hull_meV_per_atom": 30, "magnetic_order": "ferromagnetic"}, "notes_on_the_results": {"notes": ["The gap of these bands, 0.14 eV, is well under HSE06's, 1.57, but HSE06 can overstate the gaps of such compounds, so either may be the nearer.", "The real crystal may be a metal, without these band edges.", "The remaining notes are on the crystal's structure and ground state.", "Another structure of this formula, one from Alexandria in space group C2/m, lies 25 meV per atom below the crystal."]}, "run_times": {"this_property": ["r²SCAN+U single point with band energies, 6 runs (12 atoms, 300 k-points, spin-polarised): from 15 s (bands at 84 k-points) to 33 s (bands at 320 k-points) on 16 vCPUs (AMD EPYC), summing to 2.1 min.", "r²SCAN+U single point with band energies (12 atoms, 300 k-points, bands at 1 k-point, spin-polarised): 25 s on 4 vCPUs (AMD EPYC).", "BoltzTraP2, band interpolation and Boltzmann transport (12 atoms, 3 bands, 470 irreducible k-points): 39 s on 4 vCPUs (Intel Xeon).", "Together these used 38 vCPU-minutes."]}}